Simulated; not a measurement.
{"formula": "MnNi3", "space_group": "Pm-3m", "property": "surface energy and work function", "of": {"face": "(1 1 0)", "termination": "half a plane of Ni, with MnNi at 1.25 Å beneath it as cut"}, "method": {"name": "r²SCAN on a slab", "program": "dft", "known_error": "In our r²SCAN tests on four faces of Fe and Ni, work functions were 0.25 to 1.0 eV too low, and Fe's mean surface energy matched measurement; other magnets' are untested."}, "notes": ["The slab was started in the crystal's magnetic order, and no other was tried at the face.", "The surface stress is rough: in our test on one face of a metal, it went from 0.8 to 1.9 N/m with the mesh and the thickness.", "The moments are sizes, for each element's outermost atoms, however deep those lie. Each is within a sphere whose radius is about 0.4 of its atom's shortest bond, so a change in that bond at the face changes the value by that alone.", "The cut leaves half of one plane on each side, and a face that ends in a whole plane can have very different values.", "The cut breaks 33.7 Mn–Ni (2.51 Å) and 33.7 Ni–Ni (2.51 Å) bonds per nm², for the two new faces together.", "The slab is bare and stoichiometric. A learned potential (PET-OMat) chose its cut and starting positions, from which r²SCAN relaxed it. A reconstruction may have been missed, and no other thickness was tried.", "The remaining notes are on the crystal's structure and ground state.", "r²SCAN can give a metal moments that are too large, or that the real one lacks, and can choose the wrong order."], "values": {"surface_energy_J_per_m2": 2.47, "work_function_eV": 4.26, "tensile_surface_stress_averaged_over_directions_N_per_m": 1.4, "outer_atoms_move_out_from_slab_middle_A": {"Ni": -0.14}, "moment_within_spheres_of_topmost_atoms_μB": {"Ni": 0.8, "Mn": 3.79}, "their_moment_within_spheres_in_the_crystal_μB": {"Ni": 0.74, "Mn": 3.54}}, "structure": {"cell": {"a": 3.549}, "sites": [["Mn", "1a", 0, 0, 0], ["Ni", "3c", 0, 0.5, 0.5]], "relaxed_in": "r²SCAN", "starting_structure": "a measured one from the Crystallography Open Database", "slab": {"atoms": 40, "thickness_A": 12.5, "surface_cell": {"a": 5.02, "b": 7.1, "gamma": 90.0}}}, "ground_state": {"method": "r²SCAN", "program": "dft", "energy_above_hull_meV_per_atom": 0, "magnetic_order": "ferromagnetic"}, "notes_on_the_results": {"notes": ["Another cut of this face gives 2.45 J/m², as the mean of its two sides."]}, "run_times": {"this_property": ["The learned potential PET-OMat, first guess at the structure, which DFT may not use (4 atoms): 7 s on 4 vCPUs (Intel Xeon).", "The learned potential PET-OMat, screening and relaxations of candidate slabs, 3 runs (at most 96 atoms): from 22 s (1 face) to 67 s (8 faces) on 16 vCPUs, summing to 1.9 min.", "r²SCAN relaxation in a fixed cell, 4 runs (spin-polarised, cell with vacuum, 4 steps): from 1.7 min (20 atoms, 64 k-points) to 27 min (40 atoms, 48 k-points) on 16 vCPUs, summing to 39 min.", "r²SCAN single point, 5 runs (spin-polarised): from 53 s (20 atoms, 121 k-points, cell with vacuum) to 6.7 min (20 atoms, 176 k-points, cell with vacuum) on 16 vCPUs (AMD EPYC), summing to 18 min.", "r²SCAN single point, 3 runs (4 atoms, spin-polarised): from 99 s (4,864 k-points) to 3.8 min (3,872 k-points) on 4 vCPUs, summing to 7.7 min.", "Together these used 16 vCPU-hours.", "These runs were for 4 cuts of its faces together."]}}